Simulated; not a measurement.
{"formula": "TbBi2O4Br", "space_group": "P4/mmm", "property": "surface energy and band edges", "of": {"face": "(1 1 4)", "termination": "BiO2, with TbBr at 0.16 Å beneath it as cut"}, "method": {"name": "r²SCAN on a slab, with HSE06 for the band edges that are marked so", "program": "our DFT code", "known_error": "In our tests on ten faces, ionisation energies were on average 0.4 eV off in HSE06 and 0.8 in r²SCAN, and up to 1.1 and 1.7 too low (MgO), and seven faces' affinities 0.3 and 0.4 eV off on average, and up to 0.9 and 1.2; the surface energy is untested."}, "notes": ["The band edges are the crystal's own, and leave out the face's states in the gap.", "The cut breaks 10.1 Bi–Br (3.49 Å), 5.1 Bi–O (2.23 Å) and 5.1 Tb–O (2.39 Å) bonds per nm², for the two new faces together.", "The band edges leave out the 4f levels of Tb, which may really lie in the gap and set the ionisation energy or the affinity.", "The slab is bare and stoichiometric. A learned potential (PET-OMat) chose its cut and starting positions, from which r²SCAN relaxed it, with its middle held. A reconstruction may have been missed.", "The remaining notes are on the crystal's structure and ground state.", "Tb is calculated as trivalent, with its 4f electrons held in the core, so their moment and levels are left out. Its PAW file is pslibrary's, regenerated with an added f projector that was set by agreement with VASP.", "Tb's filled 4f level can really lie above the anions' bands, and narrow the gap greatly.", "The gap in r²SCAN is typically 20 to 30% too narrow, by our tests.", "With spin–orbit coupling a gap in r²SCAN is usually too narrow, so it needn't be nearer the real one than the gap without.", "The ground state's values with spin–orbit coupling are our DFT code's without it, plus the changes that VASP finds in r²SCAN, since our DFT code can't add it with our PAW files that hold 4f electrons in the core."], "caution": "Some of these results are doubtful; see the notes after them.", "values": {"surface_energy_J_per_m2": 0.78, "ionisation_energy_eV": 5.69, "electron_affinity_eV": 3.9, "ionisation_energy_hse06_eV": 6.06, "electron_affinity_hse06_eV": 3.79, "gap_at_face_eV": 1.56, "filled_surface_states_above_valence_top_eV": 0.23, "tensile_surface_stress_averaged_over_directions_N_per_m": -0.5, "outer_atoms_move_out_from_slab_middle_A": {"Bi": 0.01, "O": -0.13}}, "structure": {"cell": {"a": 3.886, "c": 9.265}, "sites": [["Tb", "1a", 0, 0, 0], ["Bi", "2h", 0.5, 0.5, 0.2683], ["O", "4i", 0, 0.5, 0.1497], ["Br", "1b", 0, 0, 0.5]], "relaxed_in": "r²SCAN", "starting_structure": "a measured one from the Crystallography Open Database", "slab": {"atoms": 72, "thickness_A": 15.9, "surface_cell": {"a": 5.5, "b": 14.38, "gamma": 90.0}}}, "ground_state": {"method": "r²SCAN", "program": "our DFT code", "energy_above_hull_meV_per_atom": 0, "magnetic_order_without_4f_moments": "none"}, "notes_on_the_results": {"notes": ["The surface stress isn't converged with thickness: a thinner slab gives -0.2 N/m.", "The values leave out spin–orbit coupling, which takes the crystal's gap from 1.79 to 1.61 eV, and can move both band edges.", "The remaining notes are on the crystal's structure and ground state.", "The ground state's band edges weren't searched for again with spin–orbit coupling, so its gap with that may be too wide."]}, "run_times": {"this_property": ["The learned potential PET-OMat, first guess at the structure, which DFT may not use (8 atoms): 10 s on 4 vCPUs (AMD EPYC).", "The learned potential PET-OMat, screening and relaxations of candidate slabs, 3 runs (at most 128 atoms): from 62 s (1 face) to 4.6 min (14 faces) on 16 vCPUs (AMD EPYC), summing to 7.6 min.", "Our DFT code, r²SCAN relaxation in a fixed cell, 6 runs (cell with vacuum): from 14 s (32 atoms, 9 k-points, 4 steps) to 64 s (72 atoms, 6 k-points, 7 steps) on 16 vCPUs (AMD EPYC), summing to 3.2 min.", "Our DFT code, r²SCAN single point, 7 runs: from 9 s (16 atoms, 48 k-points) to 36 s (48 atoms, 3 k-points, cell with vacuum) on 4 vCPUs (AMD EPYC), summing to 2.5 min.", "Our DFT code, r²SCAN single point, 5 runs (cell with vacuum): from 15 s (32 atoms, 12 k-points) to 37 s (72 atoms, 8 k-points) on 16 vCPUs (AMD EPYC), summing to 2.0 min.", "Our DFT code, r²SCAN single point with band energies, 3 runs (cell with vacuum): from 37 s (48 atoms, 16 k-points, bands at 17 k-points) to 81 s (72 atoms, 8 k-points, bands at 18 k-points) on 16 vCPUs (AMD EPYC), summing to 2.8 min.", "Our DFT code, r²SCAN single point with band energies, 2 runs (8 atoms, bands at 1 k-point): 6 s (72 k-points) and 6 s (64 k-points) on 4 vCPUs (AMD EPYC).", "Our DFT code, HSE06 single point with band energies (8 atoms, 72 k-points, bands at 2 k-points): 39 s on 16 vCPUs (AMD EPYC).", "Our DFT code, HSE06 single point, 3 runs (cell with vacuum): from 2.8 min (32 atoms, 9 k-points) to 9.7 min (48 atoms, 3 k-points) on 16 vCPUs (AMD EPYC), summing to 17 min.", "Together these used 9.1 vCPU-hours.", "These runs were for 3 cuts of its faces together."]}}